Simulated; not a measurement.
{"fragment": "Rh(acac)", "formula": "RhC5H7O2", "abbreviations": {"acac": "acetylacetonate, C5H7O2"}, "face": "Rh(100)", "about": "Part of a network of reactions for the thermal atomic layer deposition of Rh on itself. The slab was cut from the crystal at rev-vdW-DF2's lattice (a = 3.811 Å), and is 7.6 Å thick, with its lowest 60% of atoms held. In rev-vdW-DF2 its surface energy is 14% above that of the lowest face that was tried, (111). In rev-vdW-DF2's tests of this slab with Cl, CO and an adatom, a finer k-mesh than the energies' moved an energy of adsorption by up to 0.01 eV (0.6%), a wider cell (where the site was the same) by 0.007 eV (0.4%), and more held layers by 0.02 eV (1.1%), where the percentages are of those energies' mean size.", "method": "Plane-wave PAW DFT. rev-vdW-DF2 made the structures and vibrations, from starts that learned potentials proposed, and r²SCAN+rVV10, optB88-vdW and RPBE are single points on those structures. optB88-vdW is close kin to rev-vdW-DF2, so their agreement shows little, and RPBE has no dispersion, so it binds large fragments too weakly. A star marks what is adsorbed. Each fragment is alone in its cell on a clean face, where a film that grows is crowded and rough. Energies are electronic, with no zero-point energy unless they say so. The slab is Rh80, with its lowest 48 atoms held, in a cell of 1.16 nm² by 25 Å, with a dipole correction. Its k-mesh is 2×2 shifted for structures and 3×3 for energies, which are extrapolated from a Gaussian smearing of 0.2 eV. Each energy had a search for lower electronic states. rev-vdW-DF2's also tested for a magnet, and the other methods have spin only where it found one. Free molecules and solids were relaxed in rev-vdW-DF2 too, in cells and meshes of their own, and each method has one cutoff for them and the slab. Atoms count as bonded within 1.22 times the sum of their covalent radii plus 0.1 Å, and hollows of different stacking aren't told apart. Wavenumbers are with the slab held still, so by the reduced mass the stretch of a bond to one of its atoms is too low, by up to about half where that atom is much the lighter.", "search": "The learned potential PET-MAD relaxed 112 starts, which were made by docking it at random sites. It then tried 96 changes to the lowest. Another learned potential relaxed 144 more starts. DFT relaxed 6 of the proposed structures. Its state came from none of those searches' starts, but from a second search or a saddle's descent.", "known_errors": ["Against 9 binding energies of H, O and small molecules on Ru, Rh and Ir, derived from measurements, the mean absolute error was 0.33 eV (29% of the mean size) in rev-vdW-DF2, 0.49 (43%) in r²SCAN+rVV10, 0.33 (29%) in optB88-vdW and 0.29 (25%) in RPBE. In rev-vdW-DF2, all of them were too strong. RPBE's error is mostly that of NH₃ and two alkanes, which it binds too weakly or not at all. In rev-vdW-DF2, 7 differences between them of over 0.2 eV (0.61 on average) were 25% off, and 100% had the right sign. So rev-vdW-DF2 missed our pass mark (0.2 eV and 25%, with differences under 50% off and 85% right in sign). Trends between faces are barely tested. No measured case had a halogen, a precursor or a large ligand, or was on Mo or a compound.", "In all 26 whole reactions that were checked against tabulated enthalpies (of metal halides, carbonyls and RuO₄), all four methods put the way from the gaseous precursor to the film too far uphill, by a mean 1.6 to 1.9 eV a molecule (47% to 57% of the mean size). Their spread doesn't show this error, and how it's shared among the steps is unknown.", "A random 75 early fragments were searched again, about three times as hard and from another seed. In rev-vdW-DF2 that found a state over 0.1 eV lower (3% of a mean formation energy) in 6 of them, by at most 0.8 eV. The larger ones among them had had about 50 to 65 starts on PET-MAD, where later ones have 112."], "first_starts_that_became_something_else_on_PET-MAD": {"Rh* + acac*": 8, "Rh(CH3C(O)CC(CH3)O)* + H*": 4}, "formation_energy_eV": {"reaction": "Rh(solid) + 5 CH4(g) + 2 H2O(g) → Rh(acac)* + 8.5 H2(g)", "rev-vdW-DF2": 4.46, "r²SCAN+rVV10": 4.72, "optB88-vdW": 4.3, "RPBE": 6.95, "range": "2.65 eV, 52% of their mean size (0.42 eV without RPBE)", "signs": "agree"}, "in_rev-vdW-DF2": {"bonded": "Rh to 4 Rh; C to 1 Rh (×3); O to 1 Rh", "bonds_to_the_slab_Å": {"Rh1–Rh(s)": [2.5, 2.51, 2.52, 2.53], "C6–Rh(s)": [2.21], "O7–Rh(s)": [2.02], "C8–Rh(s)": [2.26], "C10–Rh(s)": [2.22]}, "own_bonds_Å": {"C2–C6": 1.51, "C6–O7": 1.33, "C6–C8": 1.45, "C8–C10": 1.47, "C10–C11": 1.51, "Rh1–O15": 1.95, "C10–O15": 1.35}, "bader_charge_e": -0.44, "bader_charges_e": {"Rh1": 0.27, "C2": 0.01, "C6": 0.6, "O7": -1.01, "C8": -0.11, "C10": 0.54, "C11": 0.01, "O15": -0.97}, "work_function_eV": {"clean": 5.37, "with_it": 4.9}, "d_band_centre_of_the_bonded_atoms_when_clean_eV": -1.7, "largest_move_of_a_slab_atom_Å": 0.26, "wavenumbers_cm-1": "65 89 105 118 147 158 171 179 200 218 249 271 308 331 386 417 475 553 580 599 769 857 876 935 954 967 975 1100 1166 1223 1253 1325 1333 1354 1366 1383 1412 1416 2776 2787 2923 2935 3027 3030 3043", "poses_and_their_eV_above_it_on_the_structures_mesh": [["Rh to 4 Rh; C to 1 Rh (×3); O to 1 Rh", 0.0], ["Rh to 4 Rh; C to 1 Rh (×3); O to 2 Rh", 0.15], ["Rh to 4 Rh; C to 1 Rh (×3); O to 1 Rh", 0.2], ["Rh to 4 Rh; C to 1 Rh (×2); O to 2 Rh", 0.22], ["Rh to 4 Rh; C to 1 Rh (×2); O to 2 Rh", 0.29], ["Rh to 4 Rh; C to 2 Rh; H to 1 Rh; C to 1 Rh; O to 2 Rh", 0.33]], "structure_Å": "Rh1 0.00 0.00 1.66; C2 1.73 5.59 2.81; H3 2.07 6.49 2.26; H4 0.64 5.60 2.89; H5 2.18 5.65 3.82; C6 2.25 4.34 2.13; O7 3.57 4.27 2.01; C8 1.42 3.15 2.15; H9 0.39 3.30 2.50; C10 1.87 1.77 2.37; C11 3.29 1.43 2.75; H12 3.51 1.84 3.76; H13 4.06 1.90 2.10; H14 3.42 0.34 2.79; O15 0.98 0.99 3.03; Rh(s) -1.34 1.35 0.04; Rh(s) -1.37 -1.39 0.06; Rh(s) 1.50 1.43 0.21; Rh(s) 1.37 -1.34 0.04; Rh(s) 1.37 4.12 0.12; Rh(s) 4.11 4.10 0.07"}, "run_times": ["a search for a fragment's poses with the learned potential PET-MAD (95 atoms): 1,344 s on 16 vCPUs (Intel Xeon).", "relaxations with a learned potential, and not DFT (95 atoms): 19 s on one shared H100.", "rev-vdW-DF2 relaxation of a slab, 7 runs (80 to 95 atoms): 67 to 709 s each on 16 vCPUs (AMD EPYC, Intel Xeon).", "rev-vdW-DF2 single point on a slab, with a search for lower electronic states, 3 runs (80 to 95 atoms): 36 to 627 s each on 16 vCPUs (AMD EPYC, Intel Xeon).", "r²SCAN+rVV10 single point on a slab, with a search for lower electronic states, 2 runs (80 to 95 atoms): 157 to 206 s each on 16 vCPUs (AMD EPYC, Intel Xeon).", "optB88-vdW single point on a slab, with a search for lower electronic states, 2 runs (80 to 95 atoms): 71 to 129 s each on 16 vCPUs (AMD EPYC, Intel Xeon).", "RPBE single point on a slab, with a search for lower electronic states, 2 runs (80 to 95 atoms): 74 to 153 s each on 16 vCPUs (AMD EPYC, Intel Xeon).", "rev-vdW-DF2 force constants of an adsorbate by finite differences in the DFT code, 3 runs (95 atoms): 717 to 1,039 s each on 16 vCPUs (AMD EPYC)."]}